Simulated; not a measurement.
{"formula": "Ti2O3", "space_group": "R-3c", "property": "the elastic constants, and the bulk, shear and Young's moduli", "method": {"name": "small strains, starting from the crystal as relaxed in vdW-DF3-opt2", "program": "VASP 6.6.1", "run_in": "vdW-DF3-opt2", "as_run": ["VASP strained the relaxed crystal, in vdW-DF3-opt2."], "in_general": "The cell is strained slightly along each independent direction, its atoms are relaxed, and the elastic constants are read from the stresses, in the ground state's own method and magnetic order. The moduli are Hill's means for a dense polycrystal at 0 K. They say how a perfect crystal gives at first, and nothing of when it yields or breaks. Our DFT code, VASP or ABINIT gives the forces and stresses, and our own scripts fit the constants to them. Outside our DFT code they also relax the atoms, and they correct VASP's stress for its cutoff."}, "notes": ["VASP strained the relaxed crystal, in vdW-DF3-opt2."], "structure": {"cell": {"a": 5.073, "c": 13.878}, "sites": [["Ti", "12c", 0, 0, 0.1545], ["O", "18e", 0.3125, 0, 0.25]], "relaxed_in": "vdW-DF3-opt2", "starting_structure": "a measured one from the Crystallography Open Database"}, "values": {"bulk_modulus_in_GPa": 226, "shear_modulus_in_GPa": 89, "Young's_modulus_in_GPa": 236}, "notes_on_the_results": {"notes": ["Elastic constants in GPa (atoms relaxed under strains of about 2%, x along a and y in the plane of a and b): C₁₁ = 347, C₁₂ = 172, C₁₃ = 171, C₃₃ = 318, C₄₄ = 96.7, C₁₄ = −6.8.", "A polycrystal, by Hill's mean: bulk modulus 226 GPa, shear modulus 88.9 GPa, Young's modulus 236 GPa, Poisson's ratio 0.33."]}, "run_times": {"this_calculation": ["The learned potential PET-OMat, finite-difference Hessian to precondition DFT's relaxation, 4 runs (10 atoms): 11 to 14 s each on 4 vCPUs (Intel Xeon), summing to 49 s.", "VASP, vdW-DF3-opt2 relaxation in a fixed cell for the elastic constants, 4 runs (10 atoms, 12×12×12 k-mesh): from 21 min to 31 min (both of those: 4 steps) on 16 vCPUs, summing to 1.7 h.", "Together these used 27 vCPU-hours."]}}